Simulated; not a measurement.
{"defect": "Ge in place of Si", "place": "2.0 Å into the Si from interface 1, the (001) interface of Si₀.₅Ge₀.₅ under Si", "stack": "Si₀.₅Ge₀.₅ on Si(001)", "series": ["Ge on the Si site of Si in a stack of Si₀.₅Ge₀.₅ on Si(001), by its depth at interface 1, the (001) interface of Si₀.₅Ge₀.₅ under Si"], "model": "The clean cell has 240 atoms and is 12.2 × 12.2 Å in the plane. It repeats 17 Å of Si₀.₅Ge₀.₅ and 16 Å of Si, with no vacuum. The cell is a coherent (001) superlattice of 17 Å of Si₀.₅Ge₀.₅ and 16 Å of Si, with Si's r²SCAN lattice constant in the plane (a = 5.444 Å). The Si₀.₅Ge₀.₅ is compressed by 1.9%. The alloy is quasi-random, with nearly its mean composition in each plane, and its band edges are those of a small cell that was chosen to match larger random ones'. It was built from the ideal lattices, and r²SCAN relaxed its atoms and, with the alloy ordered, its period.", "method": "Plane-wave PAW DFT in our DFT code, with waves that fade out about a cutoff of 510 eV and end at 561, the one k-point (¼, ¼, ¼) and 0.01 eV of Gaussian smearing. The meta-GGA r²SCAN and the screened hybrid HSE06 each relaxed all the atoms, at a fixed lattice. The learned potential PET-MAD, which knows no charge, relaxed 46 starts near this site and proposed 6 forms. Rough neutral single points, and then the relaxed states' orbitals, suggested which charges could be stable with the Fermi level between about -0.5 and 1.1 eV on HSE06's scale below. No charge past ±4 was tried, nor past ±2 in a cell that differs from the clean one only by an O atom or an added H. r²SCAN relaxed the likeliest forms, and some that were built by rule, with the charge 0. In each charge that it held, it also relaxed any new form among the lowest two that another learned potential found from those forms and 32 or more distortions. That search had two rounds, whose starts and forms are counted together, repeats included. The second had more and other distortions, and handed up to twice as many forms to r²SCAN. HSE06 relaxed the lowest of them and further starts, with the charge 0. Each charge's lowest state was then solved again, in every functional, with a free spin and a search for lower electronic states. A charge counts only if it stays at the defect. Its periodic images are removed by this study's own solution of Komsa and Pasquarello's model, with a Gaussian charge and a fitted dipole between layers of calculated permittivity, lined up at the far atoms. As a check, HSE06 relaxed each state again in a cell of twice the area, without that search. A layer's band edges are calculated apart, in the same functional on a k-mesh, and lined up by the potential at its inner atoms. They are the bulk material's, and lack a thin layer's confinement, though a monolayer's are those of the lone sheet. A crystal's have r²SCAN's shift from spin–orbit coupling, which nothing else has, and a glass's lie in the tails of its bands. No energy has vibrations or temperature.", "known_errors": "Against 10 measured levels of dangling bonds at Si and SiC under SiO₂, HSE06 was 0.58 eV off on average (28% of the gap). That failed our check, as it did no better between like cases than predicting no change. On Si its +1/0 levels were on average 0.31 eV too low (28%), and its 0/−1 levels 0.13 eV too high (12%). On SiC those of a C adatom over a second-layer C, which may not be the measured centre, were 2.01 eV too high (62%). Against 46 measured levels of main-group defects in bulk crystals, placed in the middle of such stacks' channels, HSE06 gave a value for 43, and was 0.13 eV off on average (7% of the gap). That missed our marks, but beat predicting no change between like cases. Against 24 measured levels of transition metals placed likewise, HSE06 was 0.18 eV off on average (13% of the gap). That passed our check. Against 7 measured valence offsets of heterojunctions, HSE06 was 0.12 eV off on average (23% of their size). That missed our marks, but beat predicting no change between like cases. HSE06's isotropic hyperfine couplings were a median of 22% from 9 measured ones. That missed our marks, but beat predicting no change between like cases. This stack's HSE06 barrier for holes from Si₀.₅Ge₀.₅ into Si, as a mean over its interfaces, is 0.15 eV (42%) over one laboratory's measurement. A 4×4 k-mesh moved r²SCAN's formation energies of seven defects by up to 0.03 eV (about 1%) in a stack on Si that is 12 Å wide, and a Si vacancy's by 0.18 eV (about 5%) in one of 11 Å. The search for forms had one round unless the method says two, and it can miss a lower one, above all in a glass. After one round, a harder search put some charge over 0.1 eV lower in r²SCAN in 18 of 70 random defects, by 0.55 eV on average (19% of those formation energies) and up to 1.3. After two, a third round did so in 8 of 50 others, by 0.47 eV on average (23% of those formation energies) and up to 1.0. A state with fewer than two unpaired electrons had our DFT code's light search for lower electronic states, and its standard one lowered none of 180 such states. In 139 defects, VASP's r²SCAN levels on the same structures differed by 0.02 eV on average (0.8% of the first layer's HSE06 gap).", "notes": ["No other charge was run, as no form had an orbital at the defect that could take one in that range. This cell can't show a shallow level.", "In HSE06 the conduction band of Si reaches into the gap of Si₀.₅Ge₀.₅, to 0.61 eV, so a level or a Fermi level over that lies in that band."], "conventions": "Edges, levels and orbitals count from each functional's own valence edge of Si₀.₅Ge₀.₅, where that layer comes nearest to the defect. A formation energy has the Fermi level there, and exchanges atoms with Ge and Si. A solid element has its r²SCAN structure, a dense k-mesh, and no spin unless it's Cr, Mn, Fe, Co or Ni. Atoms keep their numbers in the clean stack. The near atoms' places count from the defect's centre, with z across the layers. Each is at its periodic image nearest that, so a bond may cross the cell's edge. An IAO charge is an atom's charge in our DFT code's intrinsic atomic orbitals.", "the_site_in_the_clean_stack_in_HSE06": {"atoms": [{"atom": "Si134", "bonds_angstrom": ["Si 2.355", "Si 2.357", "Si 2.359", "Si 2.364"], "bond_angles_degrees": [108.6, 108.9, 109.7, 109.7, 109.9, 110.1], "iao_charge": 0.0}]}, "band_edges_eV": {"HSE06": {"Si₀.₅Ge₀.₅": {"valence": 0.0, "conduction": 0.73}, "Si": {"valence": -0.51, "conduction": 0.61}}, "HISS": {"Si₀.₅Ge₀.₅": {"valence": 0.0, "conduction": 0.98}, "Si": {"valence": -0.55, "conduction": 0.86}}, "TASK": {"Si₀.₅Ge₀.₅": {"valence": 0.0, "conduction": 0.72}, "Si": {"valence": -0.49, "conduction": 0.51}}, "r²SCAN": {"Si₀.₅Ge₀.₅": {"valence": 0.0, "conduction": 0.42}, "Si": {"valence": -0.48, "conduction": 0.28}}, "G₀W₀ from HSE06, in the bulk crystal, on HSE06's scale, with no like correction to the defect's levels": {"known_error": "G₀W₀'s edges aren't shown to be better than the hybrids'. It has no vertex terms or vibrations, its gap of Si is 1.41 eV, or 26% over the 1.12 measured at room temperature, and a start from r²SCAN made seven crystals' gaps 6 to 15% narrower.", "Si₀.₅Ge₀.₅": {"valence": -0.55, "conduction": 0.42}, "Si": {"valence": -1.06, "conduction": 0.35}}}, "lowest held charges as the Fermi level rises through the gap of Si₀.₅Ge₀.₅": {"HSE06": ["0"], "HISS": ["0"], "TASK": ["0"], "r²SCAN": ["0"]}, "charge_states": [{"charge": "0", "formation_energy_eV": {"HSE06": 0.03, "HISS": 0.01, "r²SCAN": 0.03}, "in_HSE06": {"net_spin_moment_mu_B": 0, "atoms": [{"atom": "Ge241", "bonds_angstrom": {"Si123": 2.393, "Si146": 2.395, "Si144": 2.397, "Si127": 2.402}, "bond_angles_degrees": [108.5, 108.9, 109.7, 109.7, 109.9, 110.1], "iao_charge": -0.09}], "new_bonds_angstrom": {"Si123–Ge241": 2.39, "Si127–Ge241": 2.4, "Si144–Ge241": 2.4, "Si146–Ge241": 2.4}, "largest_move_of_a_host_atom_angstrom": {"within 5 Å": 0.04, "beyond": 0.01}, "included_correction_for_periodic_images_eV": 0.0, "near_atoms_angstrom": {"Ge241": [0.0, 0.0, 0.0], "Si123": [0.6, -1.87, -1.36], "Si146": [-1.84, -0.62, 1.4], "Si144": [1.85, 0.61, 1.4], "Si127": [-0.61, 1.86, -1.39], "Si137": [-1.21, 3.65, 0.01], "Si136": [-3.64, -1.22, 0.02], "Si139": [3.66, 1.21, 0.03], "Si113": [-1.22, -2.45, -2.72], "Si157": [-2.43, 1.21, 2.75], "Si154": [1.23, 2.43, 2.74], "Si114": [1.22, 2.43, -2.75], "Si117": [-2.44, 1.23, -2.74], "Si138": [1.22, -3.67, 0.02], "Si153": [-1.21, -2.45, 2.74], "Si159": [2.44, -1.23, 2.75], "Ge119": [2.43, -1.23, -2.76]}}, "change of HSE06's formation energy in a cell of twice the area, eV": 0.0}], "agreement_of_the_functionals": {"formation_energies_of_one_sign": "1 of 1"}, "run_times": ["r²SCAN relaxation in our DFT code, 4 runs (240 atoms): 43 to 188 s each on 16 vCPUs (AMD EPYC, Intel Xeon).", "search of the defect's forms with the learned potential PET-MAD, 2 runs (240 atoms): 268 to 383 s each on 16 vCPUs (AMD EPYC).", "r²SCAN single point with a search for lower states in our DFT code, 2 runs (240 atoms): 144 to 193 s each on 16 vCPUs (AMD EPYC).", "r²SCAN rough single points on the proposed forms in our DFT code (240 atoms): 89 s on 16 vCPUs (AMD EPYC).", "relaxations with a learned potential, and not DFT, 2 runs (240 atoms): 4 s each on one shared H100.", "HSE06 relaxation in our DFT code, 2 runs (240 to 480 atoms): 14 to 33 s each on one H200.", "HSE06 single point with a search for lower states in our DFT code (240 atoms): 37 s on one H200.", "HSE06 relaxation in our DFT code (240 atoms): 302 s on 32 vCPUs (Intel Xeon).", "HSE06 single point with a search for lower states in our DFT code (240 atoms): 956 s on 32 vCPUs (AMD EPYC).", "HISS single point with a search for lower states in our DFT code (240 atoms): 839 s on 32 vCPUs (AMD EPYC).", "HISS single point with a search for lower states in our DFT code (240 atoms): 59 s on one H100.", "TASK single point with a search for lower states in our DFT code, 2 runs (240 atoms): 131 to 295 s each on 16 vCPUs (AMD EPYC, Intel Xeon).", "HSE06 relaxation in our DFT code (480 atoms): 36 s on one H100."]}